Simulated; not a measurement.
{"series": "S on C's site in different crystals, at a charge of +1, as a scatterer of heat", "what_changes": "the host, in order of its own conductivity", "about": "These values are gathered from the members' own records, and the series may have further members that aren't given here. A pair of members is compared in the methods that have both. The methods disagree on it if two put it in opposite orders, each by more than any stated margin, and it's otherwise too close to tell if one is within that margin. Signs are counted likewise. A percentage is null where the mean size is within the margin. Agreement between methods doesn't show that they're right.", "quantities": [{"quantity": "the thermal resistivity that 1e20 defects per cm³ add at 300 K, in m K/kW", "methods_and_checks": ["Each value is from VASP's force constants in that method, our T-matrix for one defect, and phono3py's Boltzmann equation, with our own sum over the three lowest branches. HSE06 and PBEsol take part of their force constants from r²SCAN, so the three aren't independent. Scattering by free carriers is left out, and for dopants that give them the measured added resistivity is typically four times r²SCAN's. For other impurities r²SCAN's is typically off by a factor of 1.6, either way. Both missed our pass mark of 1.5. Defects nearly always lower the conductivity, so the tally of signs says little here."], "members": [{"member": "3C-SiC", "r²SCAN": 1.52, "HSE06": 1.48, "PBEsol": 1.64}, {"member": "diamond", "note": "It's rough in HSE06 and PBEsol, for a reason that its own record gives.", "r²SCAN": 1.37, "HSE06": 1.24, "PBEsol": 1.58}], "agreement": {"all methods": {"on_each_member's_sign": {"agree": 2, "disagree": 0}, "on_each_pair's_order": {"agree": 1, "disagree": 0}}, "HSE06 against r²SCAN": {"on_each_member's_sign": {"agree": 2, "disagree": 0}, "on_each_pair's_order": {"agree": 1, "disagree": 0}, "mean_difference": -0.085, "mean_absolute_difference_as_percent_of_the_mean_size": 5.9, "mean_absolute_difference_in_changes_between_members_as_percent_of_their_mean_size": 60.0}, "PBEsol against r²SCAN": {"on_each_member's_sign": {"agree": 2, "disagree": 0}, "on_each_pair's_order": {"agree": 1, "disagree": 0}, "mean_difference": 0.165, "mean_absolute_difference_as_percent_of_the_mean_size": 11.4, "mean_absolute_difference_in_changes_between_members_as_percent_of_their_mean_size": 60.0}}}, {"quantity": "the fall in the conductivity, as a mean over directions, at 300 K with 1e20 defects per cm³, in per cent", "methods_and_checks": ["Each value is from VASP's force constants in that method, our T-matrix for one defect, and phono3py's Boltzmann equation, with our own sum over the three lowest branches. HSE06 and PBEsol take part of their force constants from r²SCAN, so the three aren't independent. Scattering by free carriers is left out, and for dopants that give them the measured added resistivity is typically four times r²SCAN's. For other impurities r²SCAN's is typically off by a factor of 1.6, either way. Both missed our pass mark of 1.5. Defects nearly always lower the conductivity, so the tally of signs says little here."], "members": [{"member": "3C-SiC", "r²SCAN": 42.0, "HSE06": 43.4, "PBEsol": 43.1}, {"member": "diamond", "note": "It's rough in HSE06 and PBEsol, for a reason that its own record gives.", "r²SCAN": 75.5, "HSE06": 75.7, "PBEsol": 77.8}], "agreement": {"margin": 1.0, "all methods": {"on_each_member's_sign": {"agree": 2, "disagree": 0}, "on_each_pair's_order": {"agree": 1, "disagree": 0}}, "HSE06 against r²SCAN": {"on_each_member's_sign": {"agree": 2, "disagree": 0}, "on_each_pair's_order": {"agree": 1, "disagree": 0}, "mean_difference": 0.8, "mean_absolute_difference_as_percent_of_the_mean_size": 1.4, "mean_absolute_difference_in_changes_between_members_as_percent_of_their_mean_size": 3.6}, "PBEsol against r²SCAN": {"on_each_member's_sign": {"agree": 2, "disagree": 0}, "on_each_pair's_order": {"agree": 1, "disagree": 0}, "mean_difference": 1.7, "mean_absolute_difference_as_percent_of_the_mean_size": 2.9, "mean_absolute_difference_in_changes_between_members_as_percent_of_their_mean_size": 3.6}}}, {"quantity": "the guest's mean stiffness against being moved alone, as a change in per cent from that of the atom that it replaces", "methods_and_checks": ["Each value is from VASP's force constants in that method, our T-matrix for one defect, and phono3py's Boltzmann equation, with our own sum over the three lowest branches. HSE06 and PBEsol take part of their force constants from r²SCAN, so the three aren't independent. Scattering by free carriers is left out, and for dopants that give them the measured added resistivity is typically four times r²SCAN's. For other impurities r²SCAN's is typically off by a factor of 1.6, either way. Both missed our pass mark of 1.5."], "members": [{"member": "3C-SiC", "r²SCAN": -25.0, "HSE06": -25.0, "PBEsol": -26.0}, {"member": "diamond", "note": "It's rough in HSE06 and PBEsol, for a reason that its own record gives.", "r²SCAN": -1.0, "HSE06": -3.0, "PBEsol": -6.0}], "agreement": {"margin": 2.0, "all methods": {"on_each_member's_sign": {"agree": 1, "disagree": 0, "too_close_to_tell": 1}, "on_each_pair's_order": {"agree": 1, "disagree": 0}}, "HSE06 against r²SCAN": {"on_each_member's_sign": {"agree": 1, "disagree": 0, "too_close_to_tell": 1}, "on_each_pair's_order": {"agree": 1, "disagree": 0}, "mean_difference": -1.0, "mean_absolute_difference_as_percent_of_the_mean_size": 7.7, "mean_absolute_difference_in_changes_between_members_as_percent_of_their_mean_size": 8.3}, "PBEsol against r²SCAN": {"on_each_member's_sign": {"agree": 1, "disagree": 0, "too_close_to_tell": 1}, "on_each_pair's_order": {"agree": 1, "disagree": 0}, "mean_difference": -3.0, "mean_absolute_difference_as_percent_of_the_mean_size": 23.1, "mean_absolute_difference_in_changes_between_members_as_percent_of_their_mean_size": 16.7}}}]}